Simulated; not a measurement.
{"formula": "Sc2ZnSi2", "space_group": "P4/mbm", "property": "band gap", "method": {"name": "HSE06, without phonons or spin–orbit coupling", "program": "dft", "known_error": "In our tests HSE06 closed several narrow gaps, of up to 0.3 eV, and an optical one of 0.75 eV. A zero can also be false where the real crystal has a lower symmetry."}, "values": {"band_gap_eV": 0.0}, "structure": {"cell": {"a": 6.543, "c": 4.017}, "sites": [["Sc", "4g", 0.1749, 0.6749, 0], ["Zn", "2b", 0, 0, 0.5], ["Si", "4h", 0.3745, 0.8745, 0.5]], "relaxed_in": "r²SCAN", "starting_structure": "a calculated one from the Open Quantum Materials Database"}, "ground_state": {"method": "r²SCAN", "program": "dft", "energy_above_hull_meV_per_atom": 5, "band_gap_eV": 0.0, "magnetic_order": "none"}, "run_times": {"this_property": ["HSE06 single point with band energies (10 atoms, 108 k-points, bands at 6 k-points): 19 s on 16 vCPUs (AMD EPYC)."]}}